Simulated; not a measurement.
{"formula": "TaPt8Zn2", "space_group": "C2/m", "property": "electric field gradients and quadrupole couplings", "method": {"name": "r²SCAN", "program": "dft", "known_error": "These runs use's own PAW data, which differ from the ground state's."}, "notes": ["The gradients are for atoms at rest. Vzz is the tensor's principal value of largest size. A coupling is the size of eQVzz/h, for the isotope's tabulated quadrupole moment Q (Stone, IAEA, INDC(NDS)-0833, 2021). A site's number counts its element's sites in the structure's order.", "Spin–orbit coupling is left out, which can move the gradients at and beside Ta and Pt. In our tests it moved some heavy elements' by next to nothing, and Bi's in Bi₂Se₃ by over half."], "caution": "Some of these results are doubtful; see the notes after them.", "values": {"sites": {"Ta": {"Vzz_1e21_V_per_m2": -4.93, "asymmetry": 0.85, "isotope": "181Ta", "quadrupole_coupling_size_MHz": 378, "highest_NQR_line_MHz": 74.7}, "Pt1": {"Vzz_1e21_V_per_m2": 7.71, "asymmetry": 0.64, "Vzz_axis": "at 48° to its shortest bond (to Zn)"}, "Pt2": {"Vzz_1e21_V_per_m2": 5.97, "asymmetry": 0.52, "Vzz_axis": "at 44° to its shortest bond (to Zn)"}, "Pt3": {"Vzz_1e21_V_per_m2": -14.3, "asymmetry": 0.69, "Vzz_axis": "at 40° to its shortest bond (to Zn)"}, "Pt4": {"Vzz_1e21_V_per_m2": -6.31, "asymmetry": 0.53, "Vzz_axis": "at 47° to its shortest bond (to Zn)"}, "Zn": {"Vzz_1e21_V_per_m2": -2.2, "asymmetry": 0.45, "isotope": "67Zn", "quadrupole_coupling_size_MHz": 6.49, "highest_NQR_line_MHz": 1.88}}}, "structure": {"cell": {"a": 14.049, "b": 3.976, "c": 6.243, "beta": 107.36}, "sites": [["Ta", "2a", 0, 0, 0], ["Pt", "4i", 0.0974, 0, 0.4523], ["Pt", "4i", 0.1822, 0, 0.9265], ["Pt", "4i", 0.3626, 0, 0.8146], ["Pt", "4i", 0.4539, 0, 0.2746], ["Zn", "4i", 0.278, 0, 0.3628]], "relaxed_in": "r²SCAN", "starting_structure": "a calculated one from the Alexandria database"}, "ground_state": {"method": "r²SCAN", "program": "dft", "energy_above_hull_meV_per_atom": 89, "magnetic_order": "none"}, "notes_on_the_results": {"notes": ["By Löwdin's projections in the DFT code, Pt1's d orbitals hold 9.11 electrons, and dxy + dx²−y² − (dxz + dyz)/2 − dz² is −0.01, with z along the axis of Vzz; Pt3's d orbitals hold 9.05 electrons, and dxy + dx²−y² − (dxz + dyz)/2 − dz² is −0.02, with z along the axis of Vzz; Pt4's d orbitals hold 9.01 electrons, and dxy + dx²−y² − (dxz + dyz)/2 − dz² is −0.04, with z along the axis of Vzz. These counts move charge from anions to cations, so they compare only between sites with like neighbours, and to about 0.03 electron. A positive imbalance makes Vzz more positive, but uneven p orbitals, which aren't counted, often outweigh it.", "The gradient at Pt1, Pt2, Pt3 and Pt4 is what is left of large parts that cancel.", "At Ta and Zn, a coarser mesh of k-points may change the gradient by up to a quarter, or by 0.04 × 10²¹ V/m² where it is small.", "We haven't compared a gradient at Pt1, Pt2, Pt3 and Pt4 with measurement, so the known error doesn't cover it.", "Where the asymmetry is near 1, Vzz's sign and axis say little."]}, "run_times": {"this_property": ["r²SCAN single point with electric field gradients (11 atoms, 1,250 k-points): 35 s on 16 vCPUs (Intel Xeon).", "r²SCAN single point with electric field gradients on a coarser k-mesh as a check (11 atoms, 600 k-points): 96 s on 4 vCPUs (Intel Xeon).", "r²SCAN single point (11 atoms, 600 k-points): 21 s on 16 vCPUs (Intel Xeon).", "Together these used 21 vCPU-minutes."]}}